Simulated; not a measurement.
{"material": "Hf3Cu4Ge2", "space_group": "P-62m (189)", "method": "Plane-wave PAW DFT in our DFT code, on a perfect, fully ordered crystal, which may really be disordered, or stable only at another pressure or temperature. The main method, r²SCAN, relaxed it at 0 K within its space group, and searched its primitive cell for a lower electronic or magnetic state. Its Fermi surface is in r²SCAN, PBEsol, LAK (the meta-GGA of Lebeda, Aschebrock and Kümmel), HSE06 and r²SCAN with spin–orbit coupling, all from that structure and any moments, with no further search. Spin–orbit coupling is left out unless it's named. The interpolated bands were cut into sheets at a row of energies, for a thermal mean at 295 K, and Chambers's formula was summed over the electrons' semiclassical orbits on them, without magnetic breakdown. Except in any section on phonons, the scattering isn't calculated. Every state is assumed to have either the same mean free path λ or the same relaxation time, whose size then cancels from the weak-field Hall coefficient. In r²SCAN with spin–orbit coupling the sheets are the program's coarser ones, since the run with the usual ones failed. The Hall tensors for assumed scattering in r²SCAN with spin–orbit coupling, at 295 K, and any bands' parts of them, come instead from further runs, in which our own code summed the weak-field limit of Chambers's formula over the sheets' triangles, with no orbits. Those sheets were cut at the usual accuracy.", "definitions": "The Hall tensor R is that of E = (R B) × J, and is negative for electrons. Its mean is a third of its trace. The Hall density is 1/|eR|, from that mean, and counts the carriers only for a single round pocket. ρλ is the resistivity times an equal path, and its mean is that of the mean conductivity. The Hall mobility is the size of the mean R over the mean resistivity, so in an anisotropic metal it mixes directions. It's left out where the anisotropy is extreme, or puts it above the mobility for every choice of axes. The ballistic conductance is per area of the named plane. x lies along a, y in the plane of a and b, and z at right angles to both.", "tests": "Our tests, as shares of a Hall tensor's largest component (or of 0.5e-10 m³/C, if that is more), for assumed scattering: in the main method, finer meshes and sheets moved about 4,000 metals' tensors at 0 K by a median 0.3%, about one in 100 by over 10%, and the worst by 56%. Our own sum over the triangles stands in for the orbits where the usual sheets failed, where ρλ differs over tenfold between directions, or where the tensors at 0 and 295 K lie very far apart. In PBEsol, VASP with BoltzTraP2 repeated 131 cells of up to 8 atoms within a median 2.5% for equal paths and 5% for equal times, though a tenth were over about 20% off, and the worst 73%. The finer settings moved the mean transverse magnetoresistance at 100 T nm by a median 0.3% of itself and up to 20%, where it's over 0.001%. HSE06's k-mesh is twice as coarse as the others', and neither it nor the phonons' meshes were tested.", "lab_check": "Our Hall coefficients missed their lab check, which was fixed beforehand for equal paths. In 15 nonmagnetic compounds at room temperature, two of them silicides and none an aluminide, the main method's differed from the measured ones by a median 59%, with one sign wrong, and 5 of 14 elements' signs were wrong too. For equal times the compounds' differed by 57%, with no sign wrong. With the phonons' own scattering they differed by 39%, with no sign wrong, in the 14 that gave a value. Most of the measurements are of films or were read off figures, and three doubtful ones were left out. Other studies of three of our worst misses, which we looked for only afterwards, differ from those used by up to tenfold and lie nearer to ours, so these figures may overstate our errors up to twofold.", "with_the_phonons'_scattering": "Its phonons weren't calculated, so its stability is unchecked too.", "Hall_coefficient_at_295_K_for_assumed_scattering_1e-10_m3_C": {"r²SCAN": {"equal_mean_free_paths": {"field along a": -6.67, "field along c": 0.248, "mean": -4.36}, "equal_relaxation_times": {"field along a": -3.32, "field along c": 2.51, "mean": -1.38}}, "PBEsol": {"equal_mean_free_paths": {"field along a": -7.64, "field along c": -1.57, "mean": -5.62}, "equal_relaxation_times": {"field along a": -3.97, "field along c": 0.807, "mean": -2.38}}, "LAK": {"equal_mean_free_paths": {"field along a": -5.72, "field along c": 5.53, "mean": -1.97}, "equal_relaxation_times": {"field along a": -3.01, "field along c": 5.5, "mean": -0.172}}, "HSE06": {"equal_mean_free_paths": {"field along a": -7.51, "field along c": 0.382, "mean": -4.88}, "equal_relaxation_times": {"field along a": -2.24, "field along c": 2.07, "mean": -0.806}}, "r²SCAN with spin–orbit coupling": {"equal_mean_free_paths": {"field along a": -6.53, "field along c": 1.19, "mean": -3.96}, "equal_relaxation_times": {"field along a": -3.55, "field along c": 2.29, "mean": -1.6}}}, "its_mean_for_equal_paths": {"sign": "All 5 methods with a value have it negative, though they share that assumption.", "range_across_methods_1e-10_m3_C": 3.65, "as_percent_of_their_mean_size": 88.0}, "from_that_mean": {"r²SCAN": {"sign": "as of electrons", "Hall_density_1e22_per_cm3": 1.43, "Hall_density_per_atom": 0.22, "Hall_mobility_for_each_nm_of_path_cm2_V_s": 1.51}, "PBEsol": {"sign": "as of electrons", "Hall_density_1e22_per_cm3": 1.11, "Hall_density_per_atom": 0.171, "Hall_mobility_for_each_nm_of_path_cm2_V_s": 1.9}, "LAK": {"sign": "as of electrons", "Hall_density_1e22_per_cm3": 3.17, "Hall_density_per_atom": 0.487, "Hall_mobility_for_each_nm_of_path_cm2_V_s": 0.699}, "HSE06": {"sign": "as of electrons", "Hall_density_1e22_per_cm3": 1.28, "Hall_density_per_atom": 0.197, "Hall_mobility_for_each_nm_of_path_cm2_V_s": 1.68}, "r²SCAN with spin–orbit coupling": {"sign": "as of electrons", "Hall_density_1e22_per_cm3": 1.58, "Hall_density_per_atom": 0.243, "Hall_mobility_for_each_nm_of_path_cm2_V_s": 1.32}}, "by_band_in_r²SCAN_for_equal_paths": {"about": "The bands near the Fermi level, upwards in energy, but for those with next to no part. Two that a screw axis sticks together on a face of the zone count as one.", "bands": [{"percent_of_the_conductivity": 0.1, "part_of_the_mean_Hall_coefficient_1e-10_m3_C": 0.129}, {"percent_of_the_conductivity": 14.2, "part_of_the_mean_Hall_coefficient_1e-10_m3_C": 2.63}, {"percent_of_the_conductivity": 25.4, "part_of_the_mean_Hall_coefficient_1e-10_m3_C": 3.36}, {"percent_of_the_conductivity": 59.6, "part_of_the_mean_Hall_coefficient_1e-10_m3_C": -9.82}, {"percent_of_the_conductivity": 0.7, "part_of_the_mean_Hall_coefficient_1e-10_m3_C": -0.663}]}, "magnetoresistance": {"about": "The rise of the resistivity in a field, in % and to no finer than 0.001, for equal paths. It depends only on the field times the path. A mean is over fields and currents along x, y and z. These values have no lab check.", "transverse_mean": {"r²SCAN": {"100 T nm": 2.2, "1000 T nm": 63.0}, "PBEsol": {"100 T nm": 2.2, "1000 T nm": 64.0}, "LAK": {"100 T nm": 2.4, "1000 T nm": 58.0}, "HSE06": {"100 T nm": 2.4, "1000 T nm": 64.0}, "r²SCAN with spin–orbit coupling": {"100 T nm": 2.1, "1000 T nm": 61.0}}, "longitudinal_mean": {"r²SCAN": {"100 T nm": 0.85, "1000 T nm": 13.0}, "PBEsol": {"100 T nm": 0.79, "1000 T nm": 11.0}, "LAK": {"100 T nm": 0.81, "1000 T nm": 13.0}, "HSE06": {"100 T nm": 0.91, "1000 T nm": 13.0}, "r²SCAN with spin–orbit coupling": {"100 T nm": 0.75, "1000 T nm": 12.0}}, "in_r²SCAN_at_100_T_nm": {"field along x": {"current along x": 0.9, "current along y": 1.8, "current along z": 3.2}, "field along y": {"current along x": 1.8, "current along y": 0.88, "current along z": 3.1}, "field along z": {"current along x": 1.7, "current along y": 1.7, "current along z": 0.77}}}, "Fermi_surface": {"r²SCAN": {"rho_lambda_1e-16_ohm_m2": {"along a": 28.4, "along c": 30.0, "mean": 28.9}, "mean_speed_1e5_m_s": 3.47, "ballistic_conductance_1e15_S_m2": {"(0001)": 0.231, "(10-10)": 0.256, "(11-20)": 0.251, "(10-11)": 0.262}}, "PBEsol": {"rho_lambda_1e-16_ohm_m2": {"along a": 28.8, "along c": 31.1, "mean": 29.5}, "mean_speed_1e5_m_s": 3.19, "ballistic_conductance_1e15_S_m2": {"(0001)": 0.226, "(10-10)": 0.252, "(11-20)": 0.247, "(10-11)": 0.254}}, "LAK": {"rho_lambda_1e-16_ohm_m2": {"along a": 28.1, "along c": 28.4, "mean": 28.2}, "mean_speed_1e5_m_s": 3.6, "ballistic_conductance_1e15_S_m2": {"(0001)": 0.242, "(10-10)": 0.259, "(11-20)": 0.254, "(10-11)": 0.27}}, "HSE06": {"rho_lambda_1e-16_ohm_m2": {"along a": 28.7, "along c": 29.9, "mean": 29.1}, "mean_speed_1e5_m_s": 4.09, "ballistic_conductance_1e15_S_m2": {"(0001)": 0.234, "(10-10)": 0.253, "(11-20)": 0.249, "(10-11)": 0.26}}, "r²SCAN with spin–orbit coupling": {"rho_lambda_1e-16_ohm_m2": {"along a": 29.3, "along c": 31.2, "mean": 29.9}, "mean_speed_1e5_m_s": 3.38, "ballistic_conductance_1e15_S_m2": {"(0001)": 0.222, "(10-10)": 0.248, "(11-20)": 0.244, "(10-11)": 0.252}}}, "at_0_K": {"Hall_coefficient_1e-10_m3_C": {"r²SCAN": {"equal_mean_free_paths": {"field along a": -8.11, "field along c": -4.36, "mean": -6.86}, "equal_relaxation_times": {"field along a": -4.16, "field along c": 2.27, "mean": -2.02}}}, "largest_change_of_a_component_with_finer_meshes_and_sheets_in_r²SCAN": {"equal_mean_free_paths": {"1e-10_m3_C": 0.03, "percent_of_the_largest_component": 0.4}, "equal_relaxation_times": {"1e-10_m3_C": 0.012, "percent_of_the_largest_component": 0.3}}}, "copper_calculated_likewise": {"Hall_coefficient_at_295_K_1e-10_m3_C": {"with_the_phonons'_scattering": {"r²SCAN": -0.399, "PBEsol": -0.389, "RPBE": -0.477}, "equal_mean_free_paths": {"r²SCAN": -0.357, "PBEsol": -0.358, "LAK": -0.35, "HSE06": -0.375}, "equal_relaxation_times": {"r²SCAN": -0.452, "PBEsol": -0.453, "LAK": -0.444, "HSE06": -0.472}}, "transverse_magnetoresistance_at_100_T_nm_percent": {"r²SCAN": 0.027, "PBEsol": 0.027, "LAK": 0.027, "HSE06": 0.028}}, "structure_in_r²SCAN": {"conventional_cell": {"lengths_A": [6.3382, 6.3382, 3.9804], "angles_deg": [90.0, 90.0, 120.0]}, "primitive_vectors_A": [[6.3382, 0.0, 0.0], [-3.1691, 5.4891, 0.0], [0.0, 0.0, 3.9804]], "fractional_sites": [["Hf", 0.4102, 0.0, 0.0], ["Hf", 0.0, 0.4102, 0.0], ["Hf", 0.5898, 0.5898, 0.0], ["Cu", 0.0, 0.0, 0.0], ["Cu", 0.7607, 0.0, 0.5], ["Cu", 0.0, 0.7607, 0.5], ["Cu", 0.2393, 0.2393, 0.5], ["Ge", 0.3333, 0.6667, 0.5], ["Ge", 0.6667, 0.3333, 0.5]]}, "run_times": ["r²SCAN relaxation of the crystal, with a search for lower electronic states, in our DFT code (9 atoms): 255 s on 32 vCPUs (Intel Xeon).", "r²SCAN Fermi sheets at 295 K, with their orbits in a magnetic field, in our DFT code (9 atoms): 259 s on 16 vCPUs (Intel Xeon).", "r²SCAN Fermi sheets at 0 K, with their orbits in a magnetic field, in our DFT code, 2 runs (9 atoms): 51 to 59 s each on 16 vCPUs (AMD EPYC, Intel Xeon).", "PBEsol Fermi sheets at 295 K, with their orbits in a magnetic field, in our DFT code (9 atoms): 120 s on 16 vCPUs (AMD EPYC).", "LAK Fermi sheets at 295 K, with their orbits in a magnetic field, in our DFT code (9 atoms): 121 s on 16 vCPUs (AMD EPYC).", "HSE06 Fermi sheets at 295 K, with their orbits in a magnetic field, in our DFT code (9 atoms): 196 s on 16 vCPUs (AMD EPYC).", "r²SCAN with spin–orbit coupling Fermi sheets at 295 K, with their orbits in a magnetic field, in our DFT code, in which at least one calculation stopped for want of memory: 162 s on 16 vCPUs (AMD EPYC).", "r²SCAN with spin–orbit coupling Fermi sheets at 295 K, with their orbits in a magnetic field, in our DFT code (9 atoms): 105 s on 16 vCPUs (Intel Xeon).", "r²SCAN with spin–orbit coupling Fermi sheets at 295 K, for the sum over their triangles, in our DFT code (9 atoms): 1,035 s on 16 vCPUs (AMD EPYC 9755)."]}